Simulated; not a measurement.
{"formula": "CsAsP2Se7", "space_group": "C2", "property": "orbital make-up of the electronic states", "method": {"name": "r²SCAN+rVV10, with Löwdin's projections of the states", "program": "our DFT code", "known_error": "In our tests on 61 crystals, our DFT code and VASP agreed within 0.05 eV on a centre and 1 point on a share nine times in ten, but another choice of orbitals often changes a share by 10 to 60% of itself, and typically moves a centre by 0.1 eV, or by 0.3 for an early metal's d and 0.7 for a metal's p."}, "notes": ["Our DFT code projects the states on free atoms' orbitals, made orthogonal by Löwdin's method, and our own script averages over energy, so counts and shares are approximate.", "A shell's centre is the mean energy of the middle 80% of its filled states, over all its element's atoms, and its marks are the means around their 10% and 90% points. Its count includes its share of the bonds, so a formally empty shell has one too.", "Energies are from the valence-band top, and states are counted down to −17 eV. A shell may have gaps between its marks, so its centre is a mean and needn't be a level. Weight in a distant band can pull a mark far out, and the centre too.", "The shares of the highest filled and the lowest empty state are means over any states that are degenerate with them. Those within 0.3 eV can differ, since a flatter band nearby can outweigh that state.", "The rest of the states lies in shells that aren't named, such as most elements' outer s, or in no orbital, as between the atoms. Most metals' empty p shells aren't projected on, so their neighbours' counts and shares take in part of that weight.", "The empty d shell of Cs isn't projected on, so the other atoms' shares take in part of that weight.", "These states are calculated without spin–orbit coupling, which would split Cs 5p and Se 4p.", "The remaining notes are on the crystal's structure and ground state.", "The gap in r²SCAN+rVV10 is typically 20 to 30% too narrow, by our tests."], "structure": {"cell": {"a": 9.218, "b": 10.215, "c": 6.884, "beta": 98.53}, "sites": [["Cs", "2a", 0, 0, 0], ["As", "2b", 0, 0.5973, 0.5], ["P", "4c", 0.1963, 0.2436, 0.5844], ["Se", "2b", 0, 0.105, 0.5], ["Se", "4c", 0.1342, 0.4112, 0.7478], ["Se", "4c", 0.1581, 0.6225, 0.2068], ["Se", "4c", 0.1967, 0.7722, 0.6754]], "relaxed_in": "r²SCAN+rVV10", "starting_structure": "a calculated one from the Open Quantum Materials Database"}, "values": {"filled_shells": {"Cs 5p": {"electrons_per_atom": 6.0, "centre_eV": -7.92, "lower_mark_eV": -8.1, "upper_mark_eV": -7.7}, "As 4s": {"electrons_per_atom": 2.0, "centre_eV": -9.7, "lower_mark_eV": -14.0, "upper_mark_eV": -0.9}, "As 4p": {"electrons_per_atom": 2.6, "centre_eV": null, "lower_mark_eV": null, "upper_mark_eV": -2.3}, "P 3p": {"electrons_per_atom": 3.0, "centre_eV": null, "lower_mark_eV": null, "upper_mark_eV": -3.5}, "Se 4p": {"electrons_per_atom": 4.4, "centre_eV": -2.35, "lower_mark_eV": -6.4, "upper_mark_eV": -0.5}}, "shares_within_0.3_eV_of_the_valence_band_top_percent": {"Se 4p": 85, "As 4s": 10, "P 3p": 1, "As 4p": 1, "the rest": 3}, "shares_within_0.3_eV_of_the_conduction_band_bottom_percent": {"Se 4p": 56, "P 3p": 7, "As 4p": 6, "the rest": 30}, "shares_of_the_highest_filled_state_percent": {"Se 4p": 85, "As 4s": 10, "P 3p": 1, "As 4p": 1, "the rest": 3}, "shares_of_the_lowest_empty_state_percent": {"Se 4p": 54, "P 3p": 4, "As 4p": 3, "the rest": 38}}, "ground_state": {"method": "r²SCAN+rVV10", "program": "our DFT code", "energy_above_hull_meV_per_atom": 4, "magnetic_order": "none"}, "notes_on_the_results": {"notes": ["Part of As 4p lies far down, among the s bands, which pull its lower mark down to −10.5 eV, and can pull its centre too, which comes out at −4.14 eV, so neither is given as a value.", "Part of P 3p lies far down, among the s bands, which pull its lower mark down to −13.3 eV, and can pull its centre too, which comes out at −6.66 eV, so neither is given as a value.", "The highest energy at which Cs 5p holds most of the states is −7.56 eV, and the next band begins 1.65 eV above that."]}, "run_times": {"this_property": ["Our DFT code, r²SCAN+rVV10 single point with density of states (11 atoms, 4×4×4 k-mesh, 8×8×8 k-mesh for the density of states): 87 s on 16 vCPUs (Intel Xeon)."]}}